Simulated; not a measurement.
{"what": "The least recoil energy that knocks Si off a surface, as in sputtering and in the ion step of plasma atomic layer etching", "surface": "bare Si(100), with buckled dimers (p(2×2)), then modified (added HCl: 8 in the cell, or 6.8 per nm²)", "kick": "It's given to the Si atom, and not to the ligands that hang on it, along the outward normal.", "series": "Other records change the material, its ending, the modifier, its coverage, the kicked atoms or the angle.", "method": "Born–Oppenheimer molecular dynamics in plane-wave PAW DFT, with r²SCAN in VASP, a cutoff of 400 eV and no dipole correction. It has a shifted 2×2 mesh, Gaussian smearing of 0.08 eV, whose free energy it follows, and the PAW files Cl, H and Si.", "search": "The kicked atoms are given one common velocity, and the rest start still, at 0 K. Velocity Verlet moves them on VASP's forces, with no thermostat and a time step that keeps each move under about 0.1 Å. As bonds stretch, the electrons are solved again from spin-polarised starts, and a lower state is taken. A trial near the threshold then goes back to about where that state became the lower. The energy that it still gains is added to the outward motion of the kicked atoms and their ligands. A trial ends once the leading atom has turned back, or has come clear, with whatever it carries, by 2.5 Å more than the covalent radii's sum and at least 4 Å, or by 0.8 Å less once it's over the whole slab and pulled by under 0.2 eV/Å. One that does neither in 1.6 ps or 700 steps, or that nears the slab's next image, counts as not leaving. One that is clear counts as leaving if it has energy to spare. That is its kinetic energy along the normal, less the binding that remains and the numerical drift of the total energy, of which a hot molecule, or one with atoms that weren't kicked, is charged only its rise's share. The binding comes from the slab and the fragment calculated apart, each neutral and as it stands. Kicks are tried until one that takes it off and one that doesn't lie within 6%. That assumes that a stronger kick never does less, which can fail where the atom runs into others or can take them with it. Where that seemed likely, a weaker kick was tried too.", "limits": "This is one site and one direction, and counts only the first flight. What leaves is taken to be neutral, and the electrons stay in their lowest state that was found. Their total spin is free to change, which a real flight may be too quick for, and would then cost more. There are no vibrations, which would spread the threshold, and no spin–orbit coupling, which would lower it for a heavy open-shell atom. It isn't the ion energy at which sputtering begins, since an ion passes on only part of its energy, and that has to be turned outwards.", "check_against_measurements": "Three thresholds in r²SCAN were checked against electron-beam damage. A threshold's largest part is the energy to free an atom, which was checked by 24 elements' cohesive energies, without zero-point or spin–orbit terms. In r²SCAN those are a mean of 0.36 eV (6%) off, and the differences between elements 0.51 eV (25%), of which 94% have the right sign. The three thresholds meet the marks that were set beforehand, but those differences miss theirs, of 20%, so a comparison between elemental solids is rough. Si's own cohesive energy is 4.67 eV, 0.2% over its sublimation enthalpy at 298 K (CODATA, 1989). Its bonds to other elements weren't checked.", "slab": "Cl₈H₂₄Si₅₆, over 118 Å². The slab was cut from the bulk crystal, with 7 atomic layers and an H-capped back. The lowest 2 layers and their H are held. Of the surface before its modification: The p(2×2) buckling stands in for the real face's closely related c(4×2). The modified layer is the lowest, in r²SCAN+rVV10 in our DFT code, of those that learned potentials proposed after 17,415 trial structures. A plasma leaves a layer that is less ordered, and often thicker. Its lattice is r²SCAN+rVV10's, from our DFT code. Its free atoms were relaxed in r²SCAN in VASP, to a largest force of 0.03 eV/Å.", "threshold_in_r²SCAN": {"eV": 5.27, "between_eV": [5.164, 5.376], "found": "as the middle of those two kicks, to within 2.0%", "the_Si_leaves_just_above_it_as": "SiCl₃"}, "the_kicked_atoms": {"about": "In r²SCAN, before the kick. Bonds are judged by distance, up to 1.25 times the covalent radii's sum, but none is counted between a compound's cations, and only one for an H on a non-metal. Bader's charges scatter by about 0.1 e between like atoms, and divide a bond between the host's own atoms unreliably.", "kicked_mass_Da": 28.1, "depth_of_the_Si_under_the_highest_atom_Å": 1.03, "bonds_to_the_rest_Å": {"Si–Cl": [2.04, 2.04, 2.04], "Si–Si": [2.34]}, "in_the_way": "Going straight, a kicked Si would pass 1.77 Å from Cl 53. They're 2.04 Å apart at rest, and their covalent radii sum to 2.13. That atom is carried off too.", "Bader_charges_e": {"the_kicked_Si": 1.89, "mean_of_the_atoms_that_hold_it": {"Cl": -0.73, "Si": 0.79}}, "the_slab's_gap_on_these_k_points_eV": 1.85}, "frozen_removal_energy": {"about": "The energy to take the kicked atoms far away with every atom frozen, theirs and the slab's, as single points on the r²SCAN structure. The slab and the free atoms are each neutral, and each the lowest that a few starting spins led to. The other methods start from r²SCAN's electronic states, and only rVV10 has long-range dispersion. Nothing relaxes, so it's more than a desorption energy.", "eV": {"r²SCAN": 12.68, "r²SCAN+rVV10": 12.8, "PBEsol": 12.74, "RPBE": 11.56, "HSE06": 12.94}, "the_methods": "agree that it costs energy", "spread_eV": 1.38, "spread_%_of_r²SCAN's": 10.9, "moments_in_r²SCAN_μB": {"free Si": 2, "the slab that is left": 1.99}}, "trials_in_r²SCAN": [{"kick_eV": 3.899, "outcome": "the Si turned back", "after_fs": 186, "steps_calculated": 86, "highest_rise_of_its_centre_with_any_ligands_still_near_it_Å": 0.9, "drift_of_the_total_energy_%_of_the_kick": 5.0}, {"kick_eV": 4.578, "outcome": "the Si turned back", "after_fs": 190, "steps_calculated": 88, "highest_rise_of_its_centre_with_any_ligands_still_near_it_Å": 1.02, "drift_of_the_total_energy_%_of_the_kick": 5.0}, {"kick_eV": 4.961, "outcome": "the Si turned back", "after_fs": 194, "steps_calculated": 90, "highest_rise_of_its_centre_with_any_ligands_still_near_it_Å": 1.08, "drift_of_the_total_energy_%_of_the_kick": 4.8}, {"kick_eV": 5.164, "outcome": "the Si turned back", "after_fs": 198, "steps_calculated": 93, "highest_rise_of_its_centre_with_any_ligands_still_near_it_Å": 1.09, "gained_by_changes_of_spin_state_eV": 0.03, "drift_of_the_total_energy_%_of_the_kick": 2.4}, {"kick_eV": 5.376, "outcome": "SiCl₃ leaves", "after_fs": 261, "steps_calculated": 127, "highest_rise_of_its_centre_with_any_ligands_still_near_it_Å": 2.66, "kinetic_energy_along_the_normal_eV": 0.6, "binding_that_remains_eV": 0.03, "spare_eV": 0.57, "gained_by_changes_of_spin_state_eV": 0.04, "drift_of_the_total_energy_%_of_the_kick": 0.5}, {"kick_eV": 7.412, "outcome": "SiCl₂ leaves", "after_fs": 313, "steps_calculated": 250, "highest_rise_of_its_centre_with_any_ligands_still_near_it_Å": 3.66, "kinetic_energy_along_the_normal_eV": 0.96, "binding_that_remains_eV": 0.15, "spare_eV": 0.79, "gained_by_changes_of_spin_state_eV": 0.08, "drift_of_the_total_energy_%_of_the_kick": 1.3}, {"kick_eV": 10.22, "outcome": "SiCl₂ leaves", "others_that_flew_clear_and_were_taken_out": ["Cl, with 0.38 eV along the normal"], "after_fs": 265, "steps_calculated": 140, "highest_rise_of_its_centre_with_any_ligands_still_near_it_Å": 3.4, "kinetic_energy_along_the_normal_eV": 0.53, "binding_that_remains_eV": 0.01, "spare_eV": 0.49, "gained_by_changes_of_spin_state_eV": 0.07, "drift_of_the_total_energy_%_of_the_kick": 0.9}, {"kick_eV": 12.66, "outcome": "SiCl₂ leaves", "after_fs": 160, "steps_calculated": 95, "highest_rise_of_its_centre_with_any_ligands_still_near_it_Å": 3.27, "kinetic_energy_along_the_normal_eV": 2.51, "binding_that_remains_eV": 0.29, "spare_eV": 2.17, "gained_by_changes_of_spin_state_eV": 0.12, "drift_of_the_total_energy_%_of_the_kick": 0.9}, {"kick_eV": 14.09, "outcome": "SiCl₃ leaves", "after_fs": 124, "steps_calculated": 84, "highest_rise_of_its_centre_with_any_ligands_still_near_it_Å": 2.23, "kinetic_energy_along_the_normal_eV": 1.79, "binding_that_remains_eV": 0.42, "spare_eV": 1.38, "gained_by_changes_of_spin_state_eV": 0.12, "drift_of_the_total_energy_%_of_the_kick": 0.0}, {"kick_eV": 14.86, "outcome": "SiCl₃ leaves", "after_fs": 127, "steps_calculated": 86, "highest_rise_of_its_centre_with_any_ligands_still_near_it_Å": 3.17, "kinetic_energy_along_the_normal_eV": 1.88, "binding_that_remains_eV": 0.17, "spare_eV": 1.68, "gained_by_changes_of_spin_state_eV": 0.12, "drift_of_the_total_energy_%_of_the_kick": 0.3}, {"kick_eV": 15.68, "outcome": "Si leaves", "after_fs": 127, "steps_calculated": 87, "highest_rise_of_its_centre_with_any_ligands_still_near_it_Å": 6.03, "kinetic_energy_along_the_normal_eV": 0.9, "binding_that_remains_eV": 0.47, "spare_eV": 0.37, "gained_by_changes_of_spin_state_eV": 0.12, "drift_of_the_total_energy_%_of_the_kick": 0.4}, {"kick_eV": 18.05, "outcome": "Si leaves", "after_fs": 71, "steps_calculated": 66, "highest_rise_of_its_centre_with_any_ligands_still_near_it_Å": 5.22, "kinetic_energy_along_the_normal_eV": 3.84, "binding_that_remains_eV": 0.38, "spare_eV": 3.4, "gained_by_changes_of_spin_state_eV": 0.11, "drift_of_the_total_energy_%_of_the_kick": 0.4}], "the_slowest_flight_that_left": {"about": "In r²SCAN, after the kick of 5.376 eV. The rise, the kinetic energy and the pull are along the normal, for the centre of mass of the kicked atoms with any ligands that hung on them, less any that have broken away. Their moment is that within the PAW spheres, which hold only part of it.", "columns": ["fs", "rise_Å", "kinetic_energy_eV", "the_cell's_potential_energy_eV", "pull_back_eV_per_Å", "moment_μB"], "rows": [[44.7, 0.5, 0.78, 3.98, 0.12, 0.51], [91.56, 1.0, 0.81, 3.11, 0.0, 0.5], [139.96, 1.51, 0.69, 4.09, 0.5, 0.31], [192.35, 2.02, 0.63, 4.04, 0.02, 0.49], [245.15, 2.52, 0.61, 3.63, 0.07, 0.53]], "hardest_pull_eV_per_Å": 1.45, "at_a_rise_of_Å": 0.12, "as_SiCl₃_comes_clear": {"angle_from_the_normal_deg": 3, "kinetic_energy_of_its_sideways_motion_eV": 0.0, "kinetic_energy_of_its_rotation_and_vibration_eV": 0.97, "kinetic_energy_of_the_slab_eV": 0.35, "largest_move_of_an_atom_of_the_slab_Å": 2.33}}, "least_energy_of_a_particle_that_could_give_the_kick": {"about": "By the kinematics of one elastic head-on collision, from the r²SCAN threshold. They hold only for one direct hit from behind the atom, as by an electron that has crossed a thin foil, and aren't thresholds for a plasma's ions.", "an_ion_eV": {"He": 12.1, "Ne": 5.42, "Ar": 5.44, "Kr": 7.01, "Xe": 9.08}, "an_electron_keV": 63.5}, "tests_of_the_method": {"The frozen removal energy in r²SCAN on a Γ-centred 3×3 mesh": {"eV": 12.67, "difference_eV": 0.0, "difference_%": 0.0}}, "structure": {"about": "In Å, with atoms counted from 0.", "cell": [[10.872, 0.0, 0.0], [0.0, 10.872, 0.0], [0.0, 0.0, 26.2]], "symbols": ["Si", "Si", "Si", "Si", "Si", "Si", "Si", "Si", "Si", "Si", "Si", "Si", "Si", "Si", "Si", "Si", "H", "H", "H", "H", "H", "H", "H", "H", "H", "H", "H", "H", "H", "H", "H", "H", "Si", "Si", "Si", "Si", "Si", "Si", "Si", "Si", "Si", "Si", "Si", "Si", "Si", "Si", "Si", "Si", "Si", "Si", "Si", "Si", "H", "Cl", "H", "Cl", "H", "Cl", "H", "Cl", "Si", "Si", "Si", "Si", "Si", "Si", "Si", "Si", "Si", "Si", "Si", "Si", "Si", "Si", "Si", "Si", "Si", "Si", "Si", "Si", "H", "Cl", "H", "Cl", "H", "Cl", "H", "Cl"], "positions": [[5.436, 5.436, 2.928], [8.154, 8.154, 2.928], [5.436, 0.0, 2.928], [8.154, 2.718, 2.928], [0.0, 5.436, 2.928], [2.718, 8.154, 2.928], [0.0, 0.0, 2.928], [2.718, 2.718, 2.928], [9.513, 6.795, 4.287], [1.359, 9.513, 4.287], [9.513, 1.359, 4.287], [1.359, 4.077, 4.287], [4.077, 6.795, 4.287], [6.795, 9.513, 4.287], [4.077, 1.359, 4.287], [6.795, 4.077, 4.287], [4.622, 4.638, 2.007], [6.25, 6.233, 2.007], [7.356, 7.339, 2.007], [8.951, 8.968, 2.007], [4.644, 10.056, 2.0], [6.227, 0.815, 2.0], [7.338, 1.927, 2.0], [8.969, 3.509, 2.0], [0.791, 6.251, 2.0], [10.08, 4.62, 2.0], [3.533, 8.945, 2.0], [1.903, 7.362, 2.0], [0.814, 0.798, 2.007], [10.057, 10.074, 2.007], [1.92, 1.904, 2.007], [3.515, 3.532, 2.007], [8.175, 5.414, 5.642], [0.004, 8.15, 5.638], [8.159, -0.004, 5.649], [10.842, 2.748, 5.642], [1.359, 6.799, 7.004], [4.072, 9.516, 7.085], [1.355, 1.363, 6.909], [4.087, 4.068, 6.999], [0.023, 5.484, 8.422], [2.674, 8.131, 8.43], [0.041, 0.036, 8.292], [2.681, 2.68, 8.289], [4.06, 6.698, 9.695], [6.875, 9.524, 9.689], [4.034, 1.416, 9.732], [6.732, 4.116, 9.738], [3.22, 4.919, 10.931], [7.634, 5.996, 13.187], [2.856, -0.141, 11.053], [4.932, 3.211, 10.959], [4.845, 7.479, 10.672], [9.303, 6.571, 14.215], [3.874, -1.161, 11.451], [6.303, 7.538, 13.23], [6.066, 8.724, 10.627], [6.808, 4.428, 14.199], [5.298, 2.832, 12.341], [2.671, 5.517, 12.836], [13.611, -0.022, 5.642], [5.44, 2.715, 5.638], [13.594, -5.44, 5.649], [16.278, -2.688, 5.642], [6.795, 1.363, 7.004], [9.508, 4.081, 7.085], [6.791, -4.073, 6.909], [9.523, -1.368, 6.999], [5.458, 0.048, 8.422], [8.109, 2.695, 8.429], [5.476, -5.399, 8.292], [8.117, -2.756, 8.29], [9.496, 1.263, 9.694], [12.311, 4.087, 9.689], [9.47, -4.019, 9.733], [12.168, -1.32, 9.739], [8.655, -0.516, 10.931], [13.066, 0.56, 13.187], [8.293, -5.578, 11.053], [10.367, -2.224, 10.96], [10.28, 2.045, 10.671], [14.73, 1.148, 14.214], [9.31, -6.599, 11.449], [11.724, 2.092, 13.231], [11.503, 3.288, 10.628], [12.253, -1.015, 14.2], [10.732, -2.603, 12.343], [8.106, 0.084, 12.834]], "held_atoms": [0, 1, 2, 3, 4, 5, 6, 7, 8, 9, 10, 11, 12, 13, 14, 15, 16, 17, 18, 19, 20, 21, 22, 23, 24, 25, 26, 27, 28, 29, 30, 31], "kicked_atoms": [49], "direction_of_the_kick": [0, 0, 1], "moves_of_over_0.2_Å_by_the_end_of_the_trial_at_5.376_eV": {"Si 49": [-0.3, 0.34, 3.73], "Cl 53": [0.07, -0.08, 2.53], "Cl 55": [0.4, -0.45, 2.09], "Cl 57": [0.09, -0.09, 2.52], "Si 78": [-0.28, 0.29, -0.11], "H 82": [-1.49, 1.51, 0.95]}}, "run_times": ["r²SCAN relaxation in VASP (88 atoms): 263 s on 32 vCPUs (Intel Xeon).", "single point in VASP (r²SCAN), 12 runs (84 to 88 atoms): 105 to 1,800 s each on 32 vCPUs (AMD EPYC, Intel Xeon).", "single points of a free atom or molecule in VASP, in several spin states (r²SCAN), 7 runs (1 to 4 atoms): 33 to 195 s each on 16 vCPUs (AMD EPYC, Intel Xeon).", "a leg of a r²SCAN trajectory in VASP, 36 runs (88 atoms): 975 to 10,294 s each on 32 vCPUs (AMD EPYC, Intel Xeon).", "single points in VASP (r²SCAN, r²SCAN+rVV10, PBEsol, RPBE), 2 runs (87 to 88 atoms): 157 to 349 s each on 32 vCPUs (AMD EPYC).", "single points of a free atom or molecule in VASP, in several spin states (r²SCAN, r²SCAN+rVV10, PBEsol, RPBE) (1 atoms): 51 s on 16 vCPUs (AMD EPYC).", "r²SCAN single point in VASP, with Bader's charges by critic2 (88 atoms): 147 s on 32 vCPUs (AMD EPYC).", "single points in VASP (r²SCAN, HSE06), 2 runs (87 to 88 atoms): 1,016 to 2,117 s each on 32 vCPUs (Intel Xeon).", "single points of a free atom or molecule in VASP, in several spin states (r²SCAN, HSE06) (1 atoms): 46 s on 16 vCPUs (AMD EPYC)."]}